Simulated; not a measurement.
{"formula": "LaGa2AlS6", "space_group": "C2/c", "property": "elastic stiffness", "method": {"name": "r²SCAN, from the stresses under small strains with the atoms relaxed, at 0 K", "program": "dft", "known_error": "In our tests of r²SCAN on semiconductors and insulators without moments, the bulk modulus was typically 6% from the measured one (167 crystals), and the shear modulus 4%, mostly too high (57)."}, "notes": ["The remaining notes are on the crystal's structure and ground state.", "The gap in r²SCAN is typically 20 to 30% too narrow, by our tests."], "caution": "Some of these results are doubtful; see the notes after them.", "structure": {"cell": {"a": 12.976, "b": 10.969, "c": 7.282, "beta": 114.81}, "sites": [["La", "4e", 0, 0.1698, 0.25], ["Ga", "8f", 0.1912, 0.4409, 0.1844], ["Al", "4e", 0, 0.814, 0.25], ["S", "8f", 0.1116, 0.0611, 0.6597], ["S", "8f", 0.1291, 0.2556, 0.0415], ["S", "8f", 0.1447, 0.4073, 0.4532]], "relaxed_in": "r²SCAN", "starting_structure": "a calculated one from the Alexandria database"}, "values": {"bulk_modulus_GPa": null, "shear_modulus_GPa": null, "young_modulus_GPa": null, "poisson_ratio": null, "elastically_stable": null, "elastic_constants_GPa": null, "density_g_per_cm3": 3.51}, "ground_state": {"method": "r²SCAN", "program": "dft", "energy_above_hull_meV_per_atom": 93, "magnetic_order": "none"}, "notes_on_the_results": {"notes": ["A strain of about 1% moves atoms by up to 0.47 Å, too far for the stresses to be taken as linear in it, so there are no reliable elastic constants. The crystal is very soft along that motion, or unstable. Atoms of the site La move furthest, one of them roughly along [101], under the strain ε₂ = +1%, ε₄ = −1.5% (x along a and y in the plane of a and b).", "A linear fit to the stresses all the same gives, in GPa, C₁₁ = 65.5, C₁₂ = 24.3, C₁₃ = 20.2, C₂₂ = 60.0, C₂₃ = 34.2, C₃₃ = 96.5, C₄₄ = 5.2, C₅₅ = 22.7, C₆₆ = −18.6, C₁₅ = 4.0, C₂₅ = 5.4, C₃₅ = 6.1, C₄₆ = 34.4 (atoms relaxed under strains of about 1%, x along a and y in the plane of a and b). By those the crystal would be mechanically unstable, but such a fit can't show that it is. These numbers may be far off, and don't count as results."]}, "run_times": {"this_property": ["r²SCAN relaxation in a fixed cell for the elastic constants, 8 runs (20 atoms, 45 k-points): from 14 s (6 steps) to 63 s (10 steps) on 16 vCPUs (AMD EPYC), summing to 4.5 min."]}}